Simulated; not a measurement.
{"formula": "FrU(PO4)2", "space_group": "P-3m1", "property": "magnetic ordering temperature, exchange couplings and magnons", "method": {"name": "r²SCAN+U (U = 1 eV on uranium) fit to collinear orders' energies, with a classical Monte Carlo", "program": "The DFT code and UppASD 6.0.2", "known_error": "Our tests had too few crystals with such spins to give its error."}, "notes": ["These values belong to the calculated collinear order, which may well not be the real one, and another order would have others.", "The couplings are from the energies of collinear orders, with the relaxed crystal held. 6 runs were made, in cells of up to 24 atoms. The k-meshes have 24 to 36 points.", "The Curie–Weiss temperature is much rougher than an ordering temperature, and can have the wrong sign where couplings compete.", "With the same couplings, quantum spins S would have mean-field and Curie–Weiss temperatures (S + 1)/S times as large as these classical ones.", "With a U the couplings and magnons may still be too strong. Classical spins order too low, which can hide that in the temperature.", "The remaining notes are on the crystal's structure and ground state.", "Nearly all the compounds of Fr from which the hull is built are copies of like elements' compounds, so a missing competing phase is likelier than usual.", "The ground state's moments on uranium are the spins alone, without the orbital moments that spin–orbit coupling brings. The real moments on uranium, and their order, may be quite different, or they may vanish.", "In our tests on UO₂, CeO₂ and CeF₃, the gap in r²SCAN+U was about 1 to 3 eV too narrow (against the measured gaps in Chen and Kaltsoyannis, J. Phys. Chem. C 126, 11426, 2022; Lukens et al., Chemical Science, 2023; and Itoh et al., Journal of Luminescence, 2009).", "With spin–orbit coupling a gap in r²SCAN+U is usually too narrow, so it needn't be nearer the real one than the gap without.", "r²SCAN+U can choose the wrong magnetic order, or give one to a crystal that really has none."], "caution": "Some of these results are doubtful; see the notes after them.", "values": {"curie_temperature_K": null}, "structure": {"cell": {"a": 5.486, "c": 8.988}, "sites": [["Fr", "1a", 0, 0, 0], ["U", "1b", 0, 0, 0.5], ["P", "2d", "1/3", "2/3", 0.2919], ["O", "2d", "1/3", "2/3", 0.1274], ["O", "6i", 0.182, 0.818, 0.3598]], "relaxed_in": "r²SCAN+U (U = 1 eV on uranium)", "starting_structure": "a guess, made by putting other elements into another crystal's structure, with its cell estimated from like compounds, by learned potentials and a fit to DFT's volumes"}, "ground_state": {"method": "r²SCAN+U", "program": "dft", "energy_above_hull_meV_per_atom": 0, "magnetic_order": "ferromagnetic", "kind_of_order_is_decided_in_this_method": false}, "notes_on_the_results": {"notes": ["Because of the f moments of U, none of the figures below is given as a value.", "They are fitted to E = −Σ J e·e over pairs of unit vectors, so a positive J favours parallel spins. There are 2 couplings, out to 9.0 Å, which take in those of longer bonds. The fit misses the energies by 0.00 meV per spin, where those energies span 0.21 meV per spin. The spins are U 1.0 μB, by the orders' net moments. Spin–orbit coupling is left out, and the functional describes the f moments of U badly, so what follows may be far from the truth. One of the orders lies 0.21 meV per spin below the calculated order.", "The chief couplings in meV, each with the first atom's number of such neighbours: U–U −0.05 (6 at 5.49 Å), 0.00 (2 at 8.99 Å).", "All of one atom's couplings add up to: U −0.31 meV.", "Cooled in UppASD, the model ends in a spiral or canted state, 0.23 meV per spin below this order. In that state the U–U pairs at 5.49 Å that are parallel in this order have a mean cosine of −0.50, and the U–U pairs at 8.99 Å that are parallel in this order have a mean cosine of −1.00.", "In a classical Monte Carlo (UppASD) the cooled state orders at 0.21 K, against 0.61 K in mean field. That state isn't the collinear order that was calculated. In one direction its order has next to no stiffness, since its layers or chains are hardly coupled or since couplings cancel, and a lone layer or chain of such spins never quite orders. So the Monte Carlo's figure is only an estimate: the temperature at which the order spreads across the finite sample that was simulated, or across one of its layers. Whether and where the real crystal orders would depend on its anisotropy and on quantum fluctuations, which are left out. The Curie–Weiss temperature is −1.2 K for these classical spins.", "The remaining notes are on the crystal's structure and ground state.", "The magnetic order is undecided, since the lowest states are too close to rank with confidence.", "The gap depends on the order: in r²SCAN+U and on the same k-points, another state, with opposed spins and no net moment, has a gap that is 0.06 eV wider."]}, "run_times": {"this_property": ["r²SCAN+U single point, 4 runs (24 atoms, 24 k-points, spin-polarised): 12 to 37 s each on 16 vCPUs, summing to 2.0 min.", "r²SCAN+U single point, 2 runs (24 atoms, 36 k-points, spin-polarised): 40 to 60 s each on 4 vCPUs (Intel Xeon).", "UppASD, classical Heisenberg Monte Carlo temperature scan with the model's ground state (1 spin and 4 couplings per cell, supercells of some thousands of spins): 25 s on 16 vCPUs (Intel Xeon).", "Together these used 46 vCPU-minutes."]}}